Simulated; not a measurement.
{"material": "amorphous In₇₁Al₂₂Zn₇ oxide", "nominal_atomic_percent": {"Al": 8.92, "In": 28.8, "O": 59.43, "Zn": 2.84}, "how_its_cells_were_made": "The learned potential PET-MAD-S 1.6 cooled 6 melts of about 101 atoms (starting temperature 3500 to 3900 K) at 76 to 85 K/ps, with its pressure corrected to DFT's, to 45% of their starting temperature, and then to 300 K in a few ps. VASP, in r²SCAN+rVV10 without spin, then relaxed each glass's atoms and volume at 0 K. Springs kept the hot anions from pairing. So fast a quench leaves more disorder than a real glass has, and the composition may really crystallise or unmix.", "cell": "Number 5 of 6. One cell's values scatter about the glass's.", "atoms_in_the_cell": {"Al": 9, "In": 29, "O": 59, "Zn": 2}, "structure": {"method": "A learned potential's quench, last relaxed in r²SCAN+rVV10 by our DFT code.", "cubic_cell_side_angstrom": 10.812, "positions_angstrom": {"Al": [[8.84, 0.78, 8.96], [2.98, 9.23, 4.46], [6.13, 1.32, 0.5], [3.15, 8.9, 10.0], [3.1, 4.15, 9.34], [6.11, 7.96, 0.57], [4.87, 9.94, 1.87], [3.65, 10.81, 7.08], [1.75, 7.51, 1.96]], "In": [[10.07, 5.49, 3.74], [3.95, 5.25, 0.96], [6.07, 9.26, 8.17], [0.58, 0.03, 0.8], [8.27, 9.92, 0.62], [0.7, 0.29, 6.55], [3.77, 6.59, 6.89], [2.36, 4.61, 3.85], [10.59, 8.98, 3.63], [0.03, 1.87, 3.83], [4.74, 6.66, 3.77], [8.36, 10.53, 6.05], [1.2, 3.4, 0.87], [1.69, 3.16, 6.89], [10.63, 6.15, 6.59], [7.49, 8.21, 3.48], [9.46, 8.62, 8.58], [9.57, 4.46, 9.23], [7.25, 1.4, 3.36], [3.42, 1.03, 9.91], [1.23, 6.75, 9.42], [6.8, 4.72, 1.49], [6.32, 5.14, 9.03], [3.45, 1.66, 2.96], [4.79, 3.24, 5.72], [9.42, 6.49, 0.93], [7.45, 6.58, 6.45], [8.58, 3.2, 6.52], [8.9, 2.7, 0.81]], "O": [[2.71, 2.79, 4.92], [7.89, 7.94, 1.39], [6.59, 6.82, 4.67], [8.48, 5.39, 2.43], [9.82, 10.68, 7.57], [2.22, 5.21, 10.49], [4.54, 8.95, 0.35], [2.22, 1.19, 7.65], [7.35, 0.28, 7.98], [9.32, 7.61, 4.48], [1.48, 1.05, 2.55], [7.88, 1.69, 5.38], [5.84, 6.27, 0.22], [0.48, 4.79, 8.05], [9.69, 10.19, 9.94], [2.45, 10.21, 5.81], [2.3, 2.73, 9.9], [1.97, 7.92, 0.28], [5.4, 1.59, 9.75], [10.33, 10.67, 4.83], [5.58, 8.25, 2.42], [10.81, 2.38, 5.93], [3.99, 10.06, 8.72], [6.73, 2.6, 1.61], [0.46, 3.86, 3.04], [2.09, 10.34, 10.38], [5.69, 6.76, 7.72], [0.11, 6.95, 2.28], [9.95, 9.87, 1.89], [7.75, 4.27, 10.46], [10.26, 4.5, 0.38], [9.11, 1.96, 2.73], [9.99, 7.0, 9.87], [5.03, 9.7, 6.43], [6.45, 3.65, 7.17], [10.72, 1.88, 0.23], [2.98, 3.54, 1.99], [4.35, 0.81, 1.19], [7.9, 1.11, 10.56], [3.54, 7.73, 5.12], [4.7, 4.25, 9.99], [9.13, 2.52, 8.43], [4.1, 10.24, 3.49], [3.03, 7.54, 8.69], [1.0, 5.75, 4.99], [8.25, 5.66, 8.13], [4.1, 5.16, 5.22], [2.91, 6.32, 2.52], [7.96, 8.56, 7.09], [7.25, 10.15, 4.29], [4.69, 1.44, 6.76], [5.19, 4.97, 2.65], [1.8, 8.82, 3.19], [0.33, 7.82, 7.6], [6.98, 8.77, 9.98], [3.16, 4.48, 7.62], [9.04, 5.06, 5.63], [5.29, 1.86, 4.08], [6.56, 10.69, 1.64]], "Zn": [[5.42, 0.04, 4.99], [6.14, 1.84, 8.03]]}}, "density": {"method": "The volume that VASP's r²SCAN+rVV10 gave after the learned potential's quench.", "known_error": "It was 4% from the measured density (root mean square) in 45 oxide glasses and dense films.", "g_per_cm3": 6.11}, "thermal_conductivity": {"method": "Calculated by the harmonic theory of Allen and Feldman, in r²SCAN+rVV10 without spin, by our plane-wave PAW DFT code. That relaxed the cell's atoms again at its volume, to 0.003 eV/Å, and found its force constants by perturbation theory, at 500 eV and Γ. They were interpolated to 4×4×4 wavevectors, with the long-ranged forces of the Born charges. A mode's diffusivity sums its couplings to the others by the heat flux, and we gave that sum's delta function a Gaussian's standard deviation of 1.1 meV, which is four spacings of the lower half of the modes. The modes have Bose–Einstein statistics, and the structure is frozen at every temperature. Anharmonicity, the long free paths of sound waves, any electrons' heat and a film's interfaces are left out.", "known_error": "It usually reads low, and it failed its check on films. For about 55 bulk oxide glasses at room temperature, it gave a median 0.8 of the measured value, and 0.65 to 1.1 for eight in ten. About a quarter of those were measured as diffusivities, which we multiplied by our own heat capacities. For 19 oxide and nitride films the median was 0.8 too, but that range was 0.5 to 1.6, and it predicted the changes between one laboratory's films no better than assuming none. In–Zn and In–Ga–Zn oxides read 0.45 to 0.75, and no oxide of Hf or Zr could be checked. Other temperatures are nearly unchecked, and the cold values can be much lower still, as Si₃N₄'s was at 100 K.", "at_300_k_w_per_m_k": 0.771, "along_x_y_and_z_at_300_k_w_per_m_k": [0.763, 0.71, 0.841], "by_temperature_w_per_m_k": {"100 K": 0.419, "150 K": 0.559, "200 K": 0.657, "250 K": 0.724, "300 K": 0.771, "400 K": 0.828, "500 K": 0.859, "600 K": 0.878}}, "dielectric_response": {"method": "Perturbation theory in r²SCAN+rVV10 by our DFT code, on a shifted 2×2×2 mesh, with the ions' part from the harmonic modes at Γ. One soft mode can dominate that part in a cell.", "known_error": "These weren't themselves checked against measurements. In 356 oxide cells both constants were a median 2% above those of a method in VASP, whose static constant erred by about 25% against measured oxides. That one was 1.6 to 1.8 times too high for five of nine films with much La or Zr, and only 0.4 to 0.6 of the four highest measured constants, those of Nb₂O₅, SrTa₂O₆, LaLuO₃ and a bismuth borate.", "electronic_dielectric_constant": 4.11, "static_dielectric_constant": 16.4, "mean_born_charges_e": {"Al": 2.87, "In": 3.2, "O": -2.08, "Zn": 2.1}}, "run_times": ["r²SCAN+rVV10 relaxation, perturbation theory with a field and Allen–Feldman sums in our DFT code (99 atoms): 684 s on 16 vCPUs (AMD EPYC)."]}